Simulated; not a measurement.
{"formula": "ZrP2O7", "space_group": "Pnnm", "property": "band gap", "method": {"name": "HSE06, without phonons or spin–orbit coupling, but for the values that name the coupling", "program": "dft"}, "notes": ["The remaining notes are on the crystal's structure and ground state.", "A real form can lie above another if it is made at high pressure or temperature. DFT can also misrank two forms, as r²SCAN puts rutile above anatase, and hcp Co above bcc."], "caution": "The crystal's structure or ground state is in some doubt; see the notes after the results.", "structure": {"cell": {"a": 6.797, "b": 8.482, "c": 5.442}, "sites": [["Zr", "2a", 0, 0, 0], ["P", "4g", 0.1889, 0.3932, 0], ["O", "2c", 0, 0.5, 0], ["O", "4g", 0.1189, 0.2242, 0], ["O", "8h", 0.198, 0.933, 0.2691]], "relaxed_in": "r²SCAN", "starting_structure": "a measured one from the Crystallography Open Database"}, "values": {"band_gap_eV": 6.07, "gap_type": "direct", "valence_top_at": "Γ", "conduction_bottom_at": "Γ", "least_direct_gap_eV": 6.07, "band_gap_with_spin_orbit_eV": 6.07}, "ground_state": {"method": "r²SCAN", "program": "dft", "energy_above_hull_meV_per_atom": 19, "band_gap_eV": 4.9, "magnetic_order": "none"}, "notes_on_the_results": {"notes": ["Spin–orbit coupling doesn't change the gap in r²SCAN on this structure, and so is taken not to change HSE06's.", "The remaining notes are on the crystal's structure and ground state.", "Its volume ends 6% larger than in the measured structure from which it began, which is beyond the usual error.", "The crystal lies 19 meV per atom above another structure of this formula, one built by analogy with a form of HfP₂O₇, in space group P2_1/c."], "on_the_method": {"known_error": "In our tests on 19 crystals other than halides to which it gave over 6 eV, HSE06 missed the measured gap, mostly an edge of absorption, by 0.65 eV on average, and was usually too narrow."}}, "run_times": {"this_property": ["HSE06 single point with band energies (20 atoms, 24 k-points, bands at 3 k-points): 15 s on 16 vCPUs (AMD EPYC).", "r²SCAN+SOC single point with band energies (20 atoms, 36 k-points, with a search for the band edges over many further k-points): 14 s on 16 vCPUs (AMD EPYC).", "Together these used 7.7 vCPU-minutes.", "Of these, the runs added for a study of the band edges with spin–orbit coupling (methods run: r²SCAN+SOC) used 3.7 vCPU-minutes.", "A calculation may also rest on runs that weren't added for it."]}}